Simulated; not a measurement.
{"formula": "Tl2S", "space_group": "R3", "property": "relaxed structure and ground state", "method": {"name": "optB86b-vdW", "program": "VASP 6.6.1", "in_general": "The crystal is relaxed with density functional theory in VASP, a plane-wave PAW code, using optB86b-vdW, a nonlocal van der Waals functional, with spin. DFT starts from a learned potential's guess (PET-MAD or PET-OMat) where that lies near the starting structure, and from the starting structure too where the guess goes far. A few collinear magnetic orders are tried wherever a moment survives, and the relaxation keeps the starting symmetry unless such an order lowers it. All this is at 0 K, for perfectly ordered crystals, without zero-point energy, spin–orbit coupling or a Hubbard U. VASP gives the energies, forces and stresses, and our own optimiser moves the atoms and the cell, with the stress corrected for the finite cutoff.", "caveats": ["Spin–orbit coupling, which is left out, may narrow or close this gap. In our tests on 202 insulators with thallium, pooled over methods from PBE and r²SCAN to hybrids and G₀W₀, it took 0.15 eV off the gap in the median, and up to 1.0."]}, "values": {"volume_Å3_per_atom": 29.49, "density_g_per_cm3": 8.27, "formation_energy_eV_per_atom": -0.357, "band_gap_eV": 0.95, "least_direct_gap_eV": 1.08, "magnetic_order": "none"}, "structure": {"cell": {"a": 12.338, "c": 18.122}, "sites": [["Tl", "9b", 0.077, 0.8749, 0], ["Tl", "9b", 0.0923, 0.5607, 0.9797], ["Tl", "9b", 0.0938, 0.5676, 0.3115], ["Tl", "9b", 0.198, 0.4243, 0.8482], ["Tl", "9b", 0.2037, 0.0786, 0.8282], ["Tl", "9b", 0.2041, 0.0812, 0.4941], ["S", "3a", 0, 0, 0.1127], ["S", "3a", 0, 0, 0.3832], ["S", "3a", 0, 0, 0.7173], ["S", "9b", 0.0023, 0.66, 0.102], ["S", "9b", 0.0077, 0.3411, 0.7251]], "relaxed_in": "optB86b-vdW", "starting_structure": "a measured one from the Crystallography Open Database", "before_relaxation": {"space_group": "R3", "cell": {"a": 12.15, "c": 18.19}, "sites": [["Tl", "9b", 0.0773, 0.8743, 0], ["Tl", "9b", 0.0935, 0.562, 0.9812], ["Tl", "9b", 0.0948, 0.5679, 0.3122], ["Tl", "9b", 0.1986, 0.426, 0.8494], ["Tl", "9b", 0.2045, 0.0791, 0.8298], ["Tl", "9b", 0.2066, 0.0821, 0.496], ["S", "3a", 0, 0, 0.1146], ["S", "3a", 0, 0, 0.3859], ["S", "3a", 0, 0, 0.7187], ["S", "9b", 0.0025, 0.663, 0.105], ["S", "9b", 0.0099, 0.3425, 0.7248]]}}, "measured": ["Measured at an unlisted temperature: a = 12.150 Å and c = 18.190 Å (Giester et al., Journal of Solid State Chemistry, 2002; COD 9012277). The relaxed volume is 2.7% larger. In the measured cell, the relaxed fractional coordinates put every atom within 0.05 Å of its measured place."], "notes_on_the_results": {"notes": ["Relaxed Tl₂S: space group R3, 27 atoms in the primitive cell, 29.49 Å³ per atom, 8.27 g/cm³", "Neighbours: Tl1 has 3 S (1 at 2.86, 1 at 2.98 and 1 at 2.99 Å) and 6 Tl at 3.57 to 3.81 Å. Tl2 and Tl4 have 3 S at 2.88 to 3.02 Å and 4 Tl at 3.51 to 3.67 Å. Tl3 has 3 S (1 at 2.89, 1 at 2.90 and 1 at 3.07 Å) and 5 Tl at 3.57 to 3.66 Å. Tl5 has 3 S (1 at 2.86 and 2 at 2.98 Å) and 2 Tl at 3.58 and 3.66 Å [TlS₃, with angles of 89, 91 and 92°]. Tl6 has 3 S (1 at 2.87, 1 at 2.94 and 1 at 2.98 Å) and 3 Tl (1 at 3.62 and 2 at 3.66 Å). S1, S2, S3, S4 and S5 have 6 Tl at 2.86 to 3.07 Å [STl₆ octahedron, angles 72 to 109°].", "The strongest bonds, judged by their lengths, form layers, and the shortest contact between those is Tl–Tl at 3.51 Å.", "DFT ends in this structure both from the starting structure and from a learned potential's guess.", "Formation energy: −0.357 eV per atom, from hcp Tl (space group P6_3/mmc) and orthorhombic S₈ (space group Fddd).", "Magnetism: no moments survive from a start with parallel spins.", "Band gap (optB86b-vdW): 0.95 eV, indirect, from Γ to the zone-boundary point k = (0, 0.5, 1). The least direct gap is 1.08 eV, at a point near k = (0.07, 0.18, 0.42). Spin–orbit coupling, which is left out, may narrow or close this gap. In our tests on 202 insulators with thallium, pooled over methods from PBE and r²SCAN to hybrids and G₀W₀, it took 0.15 eV off the gap in the median, and up to 1.0. Here k is in the reciprocal axes of the conventional cell."]}, "run_times": {"this_calculation": ["The learned potential PET-MAD, first guess at the structure, which DFT may not use (27 atoms): 13 s on 4 vCPUs (AMD EPYC).", "VASP, optB86b-vdW single point, 2 runs (27 atoms, 9 k-points, spin-polarised, light settings): 1.9 to 2.8 min each on 32 vCPUs.", "The learned potential PET-OMat, finite-difference Hessian to precondition DFT's relaxation, 5 runs (27 atoms): 15 to 19 s each on 4 vCPUs (AMD EPYC), summing to 84 s.", "VASP, optB86b-vdW relaxation, 5 runs (27 atoms): from 6.6 min (4 k-points, 6 steps) to 33 min (3×3×3 k-mesh, 8 steps) on 32 vCPUs, summing to 69 min.", "VASP, optB86b-vdW single point with band energies (27 atoms, 32 k-points, bands at 131 k-points): 24 min on 32 vCPUs (AMD EPYC).", "Together these used 52 vCPU-hours."]}}